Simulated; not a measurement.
{"formula": "Ag2SnTe2Se", "space_group": "Cmc2_1", "property": "point defect", "of": {"defect": "N on Se's site"}, "method": {"name": "HSE06 supercell at one k-point, with the atoms held where r²SCAN+rVV10 left them after a search in PBEsol, and corrected for its size", "program": "VASP 6.6.1, with our DFT code for the band gap and the permittivities, and pydefect 0.10.1 for the correction"}, "notes": ["Charges from +1 to −1 were calculated, in a supercell of 48 atoms whose images lie 10.5 Å apart. There, at one mean-value k-point, away from Γ, VASP relaxed eight defect structures with PBEsol, and then, with r²SCAN+rVV10, the best at each charge that the defect held. A relaxation stops, often at its first step in the second functional, once it is predicted to gain under 4 meV more in the first or 8 meV in the second, and that gain is counted. One that runs out of steps may have up to 50 meV left. The size correction (after Kumagai and Oba) uses a static permittivity of 12.0 to 14.3 by axis, from our DFT code's perturbation theory with r²SCAN. That functional gives this crystal a direct gap of only 0.20 eV, so the permittivity is a rough one, from a coarse k-mesh that avoids the points of high symmetry.", "Only the nearest neighbours are listed, so longer bonds may be left out.", "A shallow level's depth isn't the hybrid's own, since the model takes its mass and permittivity from the study in r²SCAN.", "The remaining notes are on the crystal's structure and ground state.", "The ground state's two gaps alone don't show whether spin–orbit coupling has inverted the bands.", "r²SCAN+rVV10 puts Cu's and Ag's filled d levels too high, so such a compound's gap is typically 0.6 to 1.1 eV too narrow, and can close."], "caution": "Some of these results are doubtful; see the notes after them.", "values": {"host_band_gap_eV": 0.54, "stable_charges": [0, -1], "transition_levels": [{"charges": "0/-1", "above_valence_band_eV": 0.08, "below_conduction_band_eV": 0.45, "kind": "shallow acceptor"}]}, "structure": {"cell": {"a": 13.449, "b": 7.629, "c": 7.246}, "sites": [["Ag", "8b", 0.1559, 0.1683, 0], ["Sn", "4a", 0, 0.3402, 0.494], ["Te", "8b", 0.1681, 0.1746, 0.379], ["Se", "4a", 0, 0.3385, 0.8631]], "relaxed_in": "r²SCAN+rVV10", "starting_structure": "a calculated one from the Alexandria database"}, "ground_state": {"method": "r²SCAN+rVV10", "program": "our DFT code", "energy_above_hull_meV_per_atom": 58, "magnetic_order": "none"}, "notes_on_the_results": {"notes": ["VASP then ran HSE06 on two of the defect's structures and on the perfect cell, with the atoms held. Those are the states that were stable in r²SCAN or might become so, and the hybrid hasn't tested any other charge. The valence-band top is the perfect cell's highest level, moved by r²SCAN's step from its k-point to the true top, and the gap of 0.5 eV is HSE06's by our DFT code. These values leave out spin–orbit coupling, which narrows the ground state's gap by 0.09 eV.", "As the Fermi level rises through the gap, the defect's charge goes from 0 to −1. (0/−1) is shallow: no deeper state of its hole was found, and a hydrogen-like model with a calculated band mass of 1 free-electron masses binds it by roughly 0.082 eV. No positive state was found to be stable in the gap.", "Counting from the valence-band top, the study from r²SCAN+rVV10's energies, in the same gap, has (0/−1) shallow, about 0.082 eV from the valence-band top by a hydrogen-like model.", "At a charge of −1, it has 2 Sn at 2.07 Å and 2 Ag at 2.29 Å, where Se had 2 Sn at 2.63 to 2.67 Å and 2 Ag at 2.66 Å, and lies 0.3 Å off the site.", "In HSE06 some of the charge is in a band at a charge of 0, so that state is left out.", "These further numbers aren't settled. A state at a charge of 0 isn't counted, since some of the charge is in a band. If it is counted, then by HSE06's own states, at 0 and −1, (0/−1) lies 0.06 eV inside the valence band. The energy of so spread a hole depends on the cell. At its one k-point, the perfect crystal's highest filled level lies 0.15 eV below the valence-band top, and the hole gains up to 0.09 eV by exchange with itself."], "on_the_method": {"known_error": "Only two deep acceptors' levels were checked, which were 0.06 and 0.13 eV deeper than measured."}}, "run_times": {"this_property": ["Our DFT code, r²SCAN single point, 2 runs (12 atoms): 32 s (36 k-points) and 43 s (5×5×5 k-mesh) on 4 vCPUs (Intel Xeon).", "Our DFT code, r²SCAN single point with band energies, 2 runs (12 atoms, 72 k-points): 37 s (bands at 11 k-points) and 3.5 min (bands at 76 k-points) on 4 vCPUs.", "Our DFT code, HSE06 single point with band energies, 2 runs (12 atoms, 48 k-points): 4.6 min (bands at 2 k-points) and 5.1 min (bands at 4 k-points) on 16 vCPUs (AMD EPYC).", "Our DFT code, HSE06 single point (12 atoms, 48 k-points): 3.4 min on 16 vCPUs (AMD EPYC).", "Our DFT code, r²SCAN single point with band energies (12 atoms, 64 k-points, bands at 4 k-points): 21 s on 4 vCPUs (AMD EPYC).", "Our DFT code, r²SCAN DFPT permittivity and Born charges with their ground state (12 atoms, 3×3×3 k-mesh): 3.4 min on 16 vCPUs (AMD EPYC).", "Our DFT code, r²SCAN DFPT Γ-point phonons with their ground state (12 atoms, 3×3×3 k-mesh): 40 min on 16 vCPUs (AMD EPYC).", "pydefect, finite-size charge corrections, 8 runs: 2 to 3 s each on 4 vCPUs (AMD EPYC), summing to 17 s.", "Its runs, timed or not, include those on the perfect crystal, and the semilocal search for the defect's structures."]}}